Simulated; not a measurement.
{"formula": "Ba3YB9O18", "space_group": "P6_3/m", "property": "Seebeck coefficient against doping and temperature", "of": {"carriers": "electrons"}, "method": {"name": "Boltzmann equation at a constant relaxation time, on HSE06's bands with spin–orbit coupling, as our own script fitted them to its levels and r²SCAN's", "program": "The DFT code and BoltzTraP2 26.3.1", "known_error": "In our only tests with gaps over 1 eV in r²SCAN, on three oxides and TiCoSb, whose gaps reach 2.2 eV, it fell short of all 14 measured coefficients, typically by a third. Our checks add no k-points between the lines that a note describes, so a value can occasionally be off by several times what they show, above all where many bands cross near an edge, as in a supercell."}, "notes": ["Each mass is that of one parabolic band with as many electrons and the same conductivity or Seebeck coefficient.", "The values without an axis are for grains of all orientations side by side.", "While one sign of carrier conducts, the coefficient depends on how the relaxation time changes with energy, and not on its length. The second set of values has scattering in proportion to the density of states, which in doped crystals missed measurements by more, nearly always falling short, and sometimes had the wrong sign.", "The highest power factor is sought among the dopings of 10¹⁷ to 10²¹ per cm³ that give the coefficient the carriers' own sign, and leave the Fermi level within 0.5 eV of the gap.", "Doping only moves the Fermi level in the static crystal's bands, which is crude at 10²¹ per cm³. Phonon drag and polarons are left out, and whether the crystal can be so doped or so heated isn't calculated.", "The remaining notes are on the crystal's structure and ground state.", "The gap in r²SCAN is typically 20 to 30% too narrow, by our tests."], "values": {"net_doping_per_cm3": [1e+18, 1e+19, 1e+20, 1e+21], "seebeck_coefficient_microvolt_per_K": {"300 K": [-416, -224, null, null], "600 K": [-506, -310, -132, null], "900 K": [-557, -360, -173, -29]}, "seebeck_coefficient_with_scattering_by_density_of_states_microvolt_per_K": {"300 K": [-372, -183, null, null], "600 K": [-457, -262, null, null], "900 K": [-506, -309, -125, 21]}, "seebeck_coefficient_by_axis_microvolt_per_K": {"a": {"300 K": [-416, -224, -73, null], "600 K": [-505, -309, -132, null], "900 K": [-557, -360, -174, -29]}, "c": {"300 K": [null, null, null, null], "600 K": [-507, -311, null, null], "900 K": [null, null, null, null]}}, "conductivity_over_relaxation_time_1e18_per_ohm_m_s": {"300 K": [0.052, 0.51, 4.9, null], "600 K": [0.05, 0.5, null, null], "900 K": [0.047, 0.46, null, null]}, "conductivity_over_relaxation_time_by_axis_1e18_per_ohm_m_s": {"a": {"300 K": [0.042, 0.42, 4.0, null], "600 K": [0.04, 0.4, 3.8, null], "900 K": [0.038, 0.38, 3.6, 20]}, "c": {"300 K": [null, null, null, null], "600 K": [0.069, 0.68, null, null], "900 K": [null, null, null, null]}}, "fermi_level_above_the_conduction_band_bottom_eV": {"300 K": [-0.06, 0.01, 0.13, null], "600 K": [-0.17, -0.05, 0.12, null], "900 K": [-0.31, -0.13, 0.08, 0.47]}, "conductivity_mass_in_electron_masses": {"300 K": [0.54, 0.55, 0.57, null], "600 K": [0.57, 0.57, null, null], "900 K": [0.6, 0.61, null, null]}, "seebeck_mass_in_electron_masses": {"300 K": [0.55, 0.55, null, null], "600 K": [0.55, 0.55, 0.55, null], "900 K": [0.55, 0.55, 0.54, 0.33]}, "highest_power_factor_over_relaxation_time_1e10_W_per_m_K2_s": {"300 K": null, "600 K": null, "900 K": null}, "doping_at_that_power_factor_per_cm3": {"300 K": null, "600 K": null, "900 K": null}, "seebeck_coefficient_at_that_power_factor_microvolt_per_K": {"300 K": null, "600 K": null, "900 K": null}, "gap_of_these_bands_eV": 7.07}, "structure": {"cell": {"a": 7.215, "c": 16.859}, "sites": [["Ba", "2a", 0, 0, 0.25], ["Ba", "4f", "1/3", "2/3", 0.1303], ["Y", "2b", 0, 0, 0], ["B", "6h", 0.4951, 0.1165, 0.25], ["B", "12i", 0.1647, 0.4495, 0.5824], ["O", "6h", 0.0814, 0.4143, 0.25], ["O", "6h", 0.458, 0.2905, 0.25], ["O", "12i", 0.0042, 0.2495, 0.5828], ["O", "12i", 0.1234, 0.62, 0.5816]], "relaxed_in": "r²SCAN", "starting_structure": "a measured one from the Crystallography Open Database"}, "ground_state": {"method": "r²SCAN", "program": "dft", "energy_above_hull_meV_per_atom": 8, "magnetic_order": "none"}, "notes_on_the_results": {"notes": ["The bands are r²SCAN's, corrected by a fit to HSE06's own levels at 24 k-points. Near the edges the fit misses a point that is left out of it by about 5 meV, on average.", "The bands have a gap of 7.07 eV.", "The sums count the calculated bands' states within 1.2 eV of the band edges, with BoltzTraP2's limit on the Fermi function's argument (fd._FD_XMAX) set to 60. For the second set, our script finds the mean squared velocity at each energy in bins of 0.005 meV, on up to eight randomly shifted k-meshes.", "BoltzTraP2 interpolated the bands from 70 k-points that symmetry leaves distinct, and misses further points near the edges by about 2 meV. The crystal's lattice planes lie up to 16.9 Å apart, so each k-point near a band edge was put on a line of 12 across the zone, at right angles to those planes. As a check, the sums were repeated with lines of half as many, and with a Fourier series that is smoother from one line to the next, each time with other random shifts. That changes the given tables of Seebeck coefficients and conductivities by 5% or less, with a coefficient's size taken as at least 86 μV/K and at most 500. Any that it changes by over 5%, or doesn't give, is null, as is an axis's coefficient wherever its conductivity is. So is any mass or power factor that rests on one, or itself changes by over 10%, or whose best doping isn't settled.", "A Seebeck coefficient is also null where the Fermi level would lie over 0.5 eV beyond the gap, which wasn't calculated."]}, "run_times": {"this_property": ["r²SCAN+SOC single point with band energies, 4 runs (62 atoms, 32 k-points): from 42 s (bands at 3 k-points) to 2.3 min (bands at 24 k-points) on 16 vCPUs (Intel Xeon), summing to 5.9 min.", "Gaussian-process model of a hybrid's correction to the bands, 3 runs: 1 s each on 4 vCPUs (Intel Xeon), summing to 3 s.", "HSE06+SOC single point with band energies, 4 runs (62 atoms, 9 k-points, light settings): from 16 min (bands at 3 k-points) to 22 min (bands at 6 k-points) on 8 vCPUs, summing to 79 min.", "r²SCAN+SOC single point with band energies, 2 runs (62 atoms, 32 k-points, bands at 27 k-points): 1.9 to 3.2 min each on 16 vCPUs (Intel Xeon).", "BoltzTraP2, band interpolation and Boltzmann transport, 3 runs (62 atoms, 39 bands): from 19 s (40 irreducible k-points) to 25 s (70 irreducible k-points) on 4 vCPUs (AMD EPYC), summing to 64 s.", "Together these used 14 vCPU-hours."]}}